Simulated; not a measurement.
{"formula": "Ba2SrBi6Ta6O27", "space_group": "Immm", "property": "band gap", "method": {"name": "HSE06, without phonons or spin–orbit coupling, but for the values that name the coupling", "program": "dft", "known_error": "In our tests on 25 oxides of early transition metals to which it gave 2 to 4 eV, HSE06 missed the measured gap, mostly an edge of absorption, by 0.4 eV on average, and was usually too wide."}, "notes": ["Whether the gap is direct is left open, since the calculated cell is nearly 3 copies of a smaller one, whose bands it folds together.", "The change that spin–orbit coupling makes to the gap is from HSE06 made self-consistent with it.", "HSE06's band edges weren't searched for again with the coupling, so its gap with that may really be narrower."], "caution": "The crystal's structure or ground state is in some doubt; see the notes after the results.", "structure": {"cell": {"a": 3.925, "b": 11.78, "c": 24.777}, "sites": [["Ba", "4g", 0, 0.3335, 0], ["Sr", "2a", 0, 0, 0], ["Bi", "4i", 0, 0, 0.1983], ["Bi", "8l", 0, 0.3369, 0.2022], ["Ta", "4i", 0, 0, 0.4106], ["Ta", "8l", 0, 0.3359, 0.4131], ["O", "2c", 0.5, 0.5, 0], ["O", "4h", 0, 0.3307, 0.5], ["O", "4i", 0, 0, 0.3354], ["O", "4j", 0.5, 0, 0.0732], ["O", "4j", 0.5, 0, 0.2505], ["O", "4j", 0.5, 0, 0.4184], ["O", "8l", 0, 0.163, 0.0793], ["O", "8l", 0, 0.1678, 0.2501], ["O", "8l", 0, 0.1677, 0.4169], ["O", "8l", 0, 0.3502, 0.3378]], "relaxed_in": "r²SCAN", "starting_structure": "a calculated one from the Materials Project"}, "values": {"band_gap_eV": 3.58, "gap_type": null, "least_direct_gap_eV": null, "band_gap_with_spin_orbit_eV": 3.12}, "ground_state": {"method": "r²SCAN", "program": "dft", "energy_above_hull_meV_per_atom": 19, "band_gap_eV": 2.64, "band_gap_with_spin_orbit_eV": 2.22, "magnetic_order": "none"}, "notes_on_the_results": {"notes": ["The remaining notes are on the crystal's structure and ground state.", "The ground state's band edges weren't searched for again with spin–orbit coupling, so its gap with that may be too wide."]}, "run_times": {"this_property": ["HSE06 single point with band energies (42 atoms, 20 k-points, bands at 4 k-points): 45 s on 32 vCPUs (AMD EPYC).", "HSE06 single point with band energies (42 atoms, 15 k-points, bands at 2 k-points): 34 s on 16 vCPUs (AMD EPYC).", "HSE06+SOC single point with band energies (42 atoms, 15 k-points, bands at 2 k-points): 3.3 min on 32 vCPUs (AMD EPYC).", "Together these used 2.3 vCPU-hours."]}}